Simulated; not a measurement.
{"formula": "Sr8NiIn2", "space_group": "C2/m", "property": "relaxed structure and formation energy", "method": {"name": "r²SCAN", "program": "dft", "known_error": "On magnetic metals in our tests, it missed measured formation enthalpies by 0.08 eV per atom and volumes by 2% on average. Its competing phases and elements may have used any of our builds. Put on one zero, their energies agreed within 0.13 meV per atom in nine of ten, but about one magnetic run in fifty ended in another state."}, "notes": ["A learned potential took the relaxation's first steps, and DFT finished it. No distortion of lower symmetry was looked for, except any that an order of spins or orbitals brings, so the crystal may be unstable against one.", "The hull is built from a list of measured and predicted phases of these elements, in the same method. Most of those were relaxed by a learned potential and then loosely by DFT, which in a few left the potential's cell as it was.", "In our tests the cohesive energies of 22 transition metals missed by 0.4 eV per atom on average, and a compound carries its elements' errors in proportion.", "The states at the Fermi level are averaged over about 0.1 eV.", "A label such as Sr1 counts that element's sites, in the structure's order.", "The formation energy is relative to fcc Sr (ferromagnetic in r²SCAN, unlike the real metal; the moments lower that metal by about 8 meV per Sr atom), ferromagnetic fcc Ni and tetragonal In.", "Our list of phases has no other structure of this formula, so none was compared.", "r²SCAN can give a metal moments that are too large, or that the real one lacks, and can choose the wrong order."], "caution": "Some of these results are doubtful; see the notes after them.", "values": {"formation_energy_eV_per_atom": -0.159, "energy_above_hull_meV_per_atom": 99, "cohesive_energy_eV_per_atom": 2.32, "band_gap_eV": 0.0, "states_at_fermi_level_per_eV_per_atom": 0.62, "unenhanced_sommerfeld_coefficient_mJ_per_K2_per_mol_of_atoms": 1.46, "density_g_per_cm3": 3.39, "volume_Å3_per_atom": 44.07, "magnetic_order": "ferromagnetic", "kind_of_order_is_decided_in_this_method": false, "dimensions_of_bonding": 3, "is_polar": false, "nearest_neighbours_Å": {"Sr–Ni": 2.98, "Sr–In": 3.38}, "neighbours": {"Sr1": "2 In at 3.38 Å (84° apart) and 7 Sr at 4.08 to 4.36 Å", "Sr2": "1 Ni at 2.99 Å, 2 In at 3.49 Å and 6 Sr at 4.09 to 4.36 Å", "Sr3": "3 In (2 at 3.42 and 1 at 3.80 Å) and 5 Sr (1 at 4.15, 2 at 4.18 and 2 at 4.28 Å)", "Sr4": "2 Ni at 2.98 Å (99° apart), 1 In at 3.72 Å and 7 Sr at 3.86 to 4.21 Å", "Ni": "6 Sr (4 at 2.98 and 2 at 2.99 Å) [octahedron, angles 81 to 99°]", "In": "8 Sr at 3.38 to 3.80 Å"}, "lowest_mixture_of_other_formulas": [{"formula": "Sr28In11", "space_group": "Imm2", "share_of_atoms": 0.645, "formation_energy_eV_per_atom": -0.388, "structure_is_from": "the Materials Project"}, {"formula": "Sr", "share_of_atoms": 0.204}, {"formula": "Sr2Ni3", "space_group": "P-3m1", "share_of_atoms": 0.151, "formation_energy_eV_per_atom": -0.048, "structure_is_from": "OQMD"}], "energy_above_that_mixture_meV_per_atom": 99}, "structure": {"cell": {"a": 24.154, "b": 4.548, "c": 8.84, "beta": 93.3}, "sites": [["Sr", "4i", 0.0992, 0, 0.5247], ["Sr", "4i", 0.1238, 0, 0.0176], ["Sr", "4i", 0.2663, 0, 0.3022], ["Sr", "4i", 0.4919, 0, 0.7813], ["Ni", "2a", 0, 0, 0], ["In", "4i", 0.3394, 0, 0.6944]], "relaxed_in": "r²SCAN", "before_relaxation": {"source": "a calculated one from the Alexandria database", "space_group": "C2/m", "cell": {"a": 24.47, "b": 4.453, "c": 8.919, "beta": 93.63}, "sites": [["Sr", "4i", 0.0984, 0, 0.5292], ["Sr", "4i", 0.123, 0, 0.0123], ["Sr", "4i", 0.267, 0, 0.3001], ["Sr", "4i", 0.4907, 0, 0.7809], ["Ni", "2a", 0, 0, 0], ["In", "4i", 0.3396, 0, 0.6943]]}}, "notes_on_the_results": {"notes": ["The magnetic order is undecided, since a rougher run with opposed spins, which are slight within the atomic spheres, ended near or below parallel spins and wasn't followed up."]}, "run_times": {"relaxation_and_ground_state": ["The learned potential PET-OMat, first guess at the structure, which DFT may not use (11 atoms): 9 s on 4 vCPUs (Intel Xeon).", "r²SCAN single point, 2 runs (11 atoms): 11 s (80 k-points, light settings) and 32 s (25 k-points, spin-polarised) on 4 vCPUs (AMD EPYC).", "r²SCAN single point, 7 runs (spin-polarised, light settings): from 16 s (11 atoms, 80 k-points) to 71 s (22 atoms, 40 k-points) on 16 vCPUs (AMD EPYC), summing to 4.1 min.", "r²SCAN relaxation, 4 runs (11 atoms): from 30 s (225 k-points, 4 steps) to 3.3 min (225 k-points, spin-polarised, 5 steps) on 16 vCPUs, summing to 5.6 min.", "r²SCAN single point with band energies (11 atoms, 225 k-points, bands at 156 k-points, spin-polarised): 60 s on 16 vCPUs (AMD EPYC).", "Together these used 2.9 vCPU-hours."]}}